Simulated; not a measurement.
{"subject": "A step of wet etching: the Si–N bond of Si(OH)₃–NHSiH₃, attacked in water by HF with H₃PO₄, with 3 further water molecules", "context": "The cluster is a free molecule that stands for one site of silicon nitride, with no lattice to hold it. The etchant is met in hot phosphoric acid with a fluoride. Clusters and etchants are crossed systematically, so this needn't be a workable etch, and one step's rate isn't a film's etch rate.", "cluster_smiles": "O[Si:1](O)(O)[NH:2][SiH3]", "etchant_smiles": "[FH:3].OP(O)(O)=O", "numbered_atoms": "1 is the centre, 2 leaves it, and 3 or an atom like it attacks. Protons on N, O, S and halogens are free to move, so the names are of the starting forms.", "total_charge": 0, "method": {"search": "A learned potential (OrbMol-v2), with a correction for the solvent that we fitted to DFT, searched at random for the complexes, intermediates and saddles, with protons passing directly or by way of the other molecules. It kept only paths on which the named etchant breaks the named bond, though a water may bind the centre too, and which leave the cluster's other bonds whole. So an attack by another of the molecules, on another bond or on a capping group may be faster. Most of that search ran on a quicker network that we taught to copy the potential, which then refined the lowest. All structures are closed shells, so no path by way of radicals, or of the solid's own electrons and holes, was searched.", "structures_and_vibrations": "B3LYP-D4 in PySCF, in a C-PCM continuum of water with SMD's radii (but at least 2 Å for metals), then converged the lowest candidates, followed each saddle downhill to both its ends by relaxations in short steps, and gave the vibrations, by differences of its forces. Its basis is def2-SVP on H to F, and def2-TZVP on heavier atoms without the main groups' f functions, with diffuse functions on N, chalcogens and halogens. Every structure, vibration and energy here is from DFT or beyond. ", "energies": "Final energies are single points by PySCF, in the def2-TZVPD basis with density fitting, in SMD's continuum of water at 25 °C, with SMD18's radii for Br and I and at least 2 Å for each metal. Elements past Kr have def2's scalar-relativistic core potentials, and there is no other relativity, no spin–orbit coupling and no counterpoise correction. The second continuum is C-PCM, with 1.2 times the van der Waals radii (1.32 Å for H, and at least 2.4 Å for metals) and no surface tensions. The values in a vacuum are on the same structures. There most ions with two or more negative charges don't bind their last electrons, which only the basis holds in. CCSD(T) is a composite estimate of its basis limit in a vacuum, with ωB97M-V's solvation energy added: Hartree–Fock in quadruple zeta, MP2's correlation extrapolated from triple and quadruple zeta (both by PySCF), and Psi4's DLPNO-CCSD(T) less its local MP2 in triple zeta, with its normal cut-offs, but for a tight one on pairs and looser ones on triples. The bases are jun-cc-pV(n+d)Z for H, B to F and Al to Cl, cc-pwCVnZ for the d block, and aug-cc-pwCVnZ less its highest diffuse shell for the heavier p block, with core potentials from Cu on. The d block's outer cores and the heavier p block's d shells are correlated, and other cores are frozen. On 14 small reactions of ours, the local approximation was 0.014 eV (0.6% of their mean size) from canonical CCSD(T) on average, and at most 0.04 eV (3%), and bound every complex a little too weakly.", "charges_and_bond_orders": "Charges, Wiberg's bond orders (both in intrinsic atomic orbitals) and frontier levels are ωB97M-V's in SMD. Atoms are numbered by their lines in that point's own structure, and angles are in degrees.", "free_energies": "A free energy adds to each method's energy the zero-point and thermal terms of a rigid rotor and harmonic oscillator, with Grimme's free-rotor entropy for soft modes, at 1 mol/L. Each state is the lowest arrangement that was found for it, with no symmetry number or entropy of conformers, so values are for one bond. Changes of conformer and of hydrogen bonds, the moves of protons away from an intermediate's centre or within the reactants' and products' complexes, and a metal's uptake of water are all taken to be fast.", "barriers_and_rates": "The barrier is the largest rise in free energy along the path, from the separate reactants, their complex, or any intermediate that is reached before that rise's top. B3LYP-D4, with estimated thermal terms, judges which minima off the path are so reached. But where such a minimum seemed deep enough to raise the barrier, and its way in lay within about 30 kJ/mol of that top, ωB97M-V at 25 °C settles it for all methods. Every method's barrier is along the path that is lowest by ωB97M-V, which needn't be its own lowest. Rates are Eyring's, with no tunnelling or recrossing. The continuum is that of pure water at 25 °C at every temperature, which is a rough stand-in for a hot or concentrated bath, and its own entropy is counted in the energy. Bringing molecules together costs a gas's entropy here, so a barrier from the separate reactants probably grows too fast with temperature, by roughly 15 kJ/mol in 100 K, and these rates give no reliable activation energy."}, "known_errors": "These calculations missed their check against measurements, in every method. On 31 measured rates of molecules in water, ωB97M-V's barriers are 13 kJ/mol (17%) off on average, which is over a hundredfold in rate. It orders 49 of 53 clearly different pairs of molecules' rates rightly, but its differences are about as far off as the measured ones are large. Against 19 etch rates of Si, Ge and their compounds, each taken as one site's barrier, it's 27 kJ/mol (30%) off, and orders only 16 of 21 clear pairs rightly, so it doesn't predict selectivities. Its 22 activation energies are 30 kJ/mol (51%) too low on average. No molecule tested an oxidation, fluoride's attack on Si, or any bond of Si or Ge but Si–O, and nothing tested HfO₂, ZrO₂, a low-k film or any III–V compound but AlN. For Si–N bonds, ωB97M-V's barriers are 38 kJ/mol (40%) too low on average against six etch rates of silicon nitride, and they wrongly make it faster than silica in dilute HF. In our own tests, three new searches in place of the one, with an earlier and less thorough way of following them up, moved 102 barriers by 4 kJ/mol (6%) on average, 13 of them by over 10, and by at most 26. Converging and vibrating the structures again in a triple-zeta basis on every atom moved 21 smaller cases' barriers by 1.2 kJ/mol (1.4%) on average, and by at most 4. The forces leave out the grid's response. Adding it, on a finer grid, moved 34 structures' free energies by 0.3 kJ/mol on average (0.4% of a typical barrier), and by at most 3.", "separate_reactants": {"about": "The zero of every level is the cluster alone at 1 mol/L, and the etchant together with its waters at 1 mol/L, each in the continuum. That leaves out the coming together of HF and H₃PO₄ from a dilute bath, whose free energy is +3 kJ/mol by ωB97M-V at 1 mol/L, from three waters round each.", "cluster": {"centre": "Si2", "centre's_charge": 1.91, "centre's_neighbours": [{"atoms": "Si2–N5", "group": "NH(Si), which leaves", "length_ang": 1.702, "bond_order": 0.78, "charge": -1.22, "hydrogen_bonds_accepted": 0}, {"atoms": "Si2–O1", "group": "OH", "length_ang": 1.643, "bond_order": 0.74, "charge": -0.91, "hydrogen_bonds_accepted": 0, "angle_from_the_leaving_atom": 114}, {"atoms": "Si2–O3", "group": "OH", "length_ang": 1.643, "bond_order": 0.74, "charge": -0.91, "hydrogen_bonds_accepted": 0, "angle_from_the_leaving_atom": 103}, {"atoms": "Si2–O4", "group": "OH", "length_ang": 1.643, "bond_order": 0.74, "charge": -0.91, "hydrogen_bonds_accepted": 0, "angle_from_the_leaving_atom": 115}], "highest_filled_eV": -9.897, "lowest_empty_eV": 0.642}, "etchant_with_its_waters": {"molecules": "H₃PO₄ + HF + 3 H₂O", "highest_filled_eV": -11.449}}, "mechanism": "associative: the centre takes a new group, and the bond breaks afterwards", "lowest_path_found": [{"point": "the reactants' complex", "molecules": "Si₂H₈NO₃⁺ + H₂PO₄⁻ + HF + 3 H₂O", "free_energy_at_25_C_kJ_per_mol": {"ωB97M-V": 26.7, "PBE0-D3(BJ)": 14.7, "r²SCAN-D4": 17.0, "LC-ωPBE-D3(BJ)": 22.3, "ωB97M-V in C-PCM": 26.7}, "energy_without_thermal_terms_by_ωB97M-V_kJ_per_mol": -40.3, "centre": "Si2", "centre's_charge": 1.93, "centre's_neighbours": [{"atoms": "Si2–N5", "group": "NH₂(Si), which leaves", "length_ang": 1.82, "bond_order": 0.55, "charge": -1.0, "hydrogen_bonds_accepted": 0}, {"atoms": "Si2–O1", "group": "OH", "length_ang": 1.624, "bond_order": 0.78, "charge": -0.9, "hydrogen_bonds_accepted": 0, "angle_from_the_leaving_atom": 107}, {"atoms": "Si2–O3", "group": "OH", "length_ang": 1.611, "bond_order": 0.81, "charge": -0.93, "hydrogen_bonds_accepted": 0, "angle_from_the_leaving_atom": 107}, {"atoms": "Si2–O4", "group": "OH", "length_ang": 1.609, "bond_order": 0.82, "charge": -0.93, "hydrogen_bonds_accepted": 0, "angle_from_the_leaving_atom": 107}]}, {"point": "saddle 1", "what": "Between the two ends of its descents, Si2–F7 forms.", "unstable_mode_per_cm": "252i", "that_mode_mostly_changes": ["Si2–F7"], "free_energy_at_25_C_kJ_per_mol": {"ωB97M-V": 42.1, "PBE0-D3(BJ)": 43.1, "r²SCAN-D4": 34.6, "LC-ωPBE-D3(BJ)": 44.4, "ωB97M-V in C-PCM": 49.1}, "energy_without_thermal_terms_by_ωB97M-V_kJ_per_mol": -31.3, "centre": "Si2", "centre's_charge": 1.9, "centre's_neighbours": [{"atoms": "Si2–N5", "group": "NH₂(Si), which leaves", "length_ang": 1.873, "bond_order": 0.5, "charge": -0.95, "hydrogen_bonds_accepted": 0}, {"atoms": "Si2–O1", "group": "OH", "length_ang": 1.632, "bond_order": 0.73, "charge": -0.89, "hydrogen_bonds_accepted": 1, "angle_from_the_leaving_atom": 99}, {"atoms": "Si2–O3", "group": "OH", "length_ang": 1.608, "bond_order": 0.83, "charge": -0.92, "hydrogen_bonds_accepted": 0, "angle_from_the_leaving_atom": 97}, {"atoms": "Si2–O4", "group": "OH", "length_ang": 1.63, "bond_order": 0.78, "charge": -0.9, "hydrogen_bonds_accepted": 0, "angle_from_the_leaving_atom": 95}, {"atoms": "Si2–F7", "group": "F", "length_ang": 2.346, "bond_order": 0.17, "charge": -0.6, "hydrogen_bonds_accepted": 1, "angle_from_the_leaving_atom": 173}]}, {"point": "intermediate 1", "what": "an adduct", "molecules": "Si₂H₈NO₃F + H₃PO₄ + 3 H₂O", "free_energy_at_25_C_kJ_per_mol": {"ωB97M-V": -19.5, "PBE0-D3(BJ)": -18.2, "r²SCAN-D4": -23.5, "LC-ωPBE-D3(BJ)": -20.8, "ωB97M-V in C-PCM": -18.2}, "energy_without_thermal_terms_by_ωB97M-V_kJ_per_mol": -96.6, "centre": "Si2", "centre's_charge": 1.9, "centre's_neighbours": [{"atoms": "Si2–N5", "group": "NH₂(Si), which leaves", "length_ang": 1.982, "bond_order": 0.41, "charge": -0.95, "hydrogen_bonds_accepted": 0}, {"atoms": "Si2–O1", "group": "OH", "length_ang": 1.664, "bond_order": 0.72, "charge": -0.91, "hydrogen_bonds_accepted": 0, "angle_from_the_leaving_atom": 86}, {"atoms": "Si2–O3", "group": "OH", "length_ang": 1.693, "bond_order": 0.65, "charge": -0.86, "hydrogen_bonds_accepted": 1, "angle_from_the_leaving_atom": 85}, {"atoms": "Si2–O4", "group": "OH", "length_ang": 1.658, "bond_order": 0.72, "charge": -0.9, "hydrogen_bonds_accepted": 1, "angle_from_the_leaving_atom": 93}, {"atoms": "Si2–F7", "group": "F", "length_ang": 1.697, "bond_order": 0.52, "charge": -0.64, "hydrogen_bonds_accepted": 0, "angle_from_the_leaving_atom": 175}]}, {"point": "saddle 2", "what": "Between the two ends of its descents, Si2–N5 breaks.", "unstable_mode_per_cm": "59i", "that_mode_mostly_changes": ["Si2–N5"], "free_energy_at_25_C_kJ_per_mol": {"ωB97M-V": -7.6, "PBE0-D3(BJ)": -4.0, "r²SCAN-D4": -11.9, "LC-ωPBE-D3(BJ)": -1.3, "ωB97M-V in C-PCM": -6.0}, "energy_without_thermal_terms_by_ωB97M-V_kJ_per_mol": -78.5, "centre": "Si2", "centre's_charge": 1.96, "centre's_neighbours": [{"atoms": "Si2–N5", "group": "NH₂(Si), which leaves", "length_ang": 2.571, "bond_order": 0.17, "charge": -1.0, "hydrogen_bonds_accepted": 0}, {"atoms": "Si2–O1", "group": "OH", "length_ang": 1.635, "bond_order": 0.77, "charge": -0.9, "hydrogen_bonds_accepted": 0, "angle_from_the_leaving_atom": 83}, {"atoms": "Si2–O3", "group": "OH", "length_ang": 1.652, "bond_order": 0.7, "charge": -0.88, "hydrogen_bonds_accepted": 1, "angle_from_the_leaving_atom": 79}, {"atoms": "Si2–O4", "group": "OH", "length_ang": 1.629, "bond_order": 0.76, "charge": -0.9, "hydrogen_bonds_accepted": 1, "angle_from_the_leaving_atom": 83}, {"atoms": "Si2–F7", "group": "F", "length_ang": 1.637, "bond_order": 0.58, "charge": -0.61, "hydrogen_bonds_accepted": 0, "angle_from_the_leaving_atom": 178}], "other_imaginary_modes_counted_as_real_per_cm": ["36i"]}, {"point": "the products' complex", "molecules": "SiH₃O₃F + H₂PO₄⁻ + SiH₆N⁺ + 3 H₂O", "free_energy_at_25_C_kJ_per_mol": {"ωB97M-V": -48.7, "PBE0-D3(BJ)": -52.7, "r²SCAN-D4": -58.8, "LC-ωPBE-D3(BJ)": -48.3, "ωB97M-V in C-PCM": -47.9}, "energy_without_thermal_terms_by_ωB97M-V_kJ_per_mol": -124.2, "centre": "Si2", "centre's_charge": 2.0, "centre's_neighbours": [{"atoms": "Si2–N5", "group": "NH₃(Si), which leaves", "length_ang": 3.839, "bond_order": 0, "charge": -0.79, "hydrogen_bonds_accepted": 0}, {"atoms": "Si2–O1", "group": "OH", "length_ang": 1.625, "bond_order": 0.77, "charge": -0.92, "hydrogen_bonds_accepted": 1}, {"atoms": "Si2–O3", "group": "OH", "length_ang": 1.639, "bond_order": 0.73, "charge": -0.9, "hydrogen_bonds_accepted": 1}, {"atoms": "Si2–O4", "group": "OH", "length_ang": 1.609, "bond_order": 0.81, "charge": -0.94, "hydrogen_bonds_accepted": 0}, {"atoms": "Si2–F7", "group": "F", "length_ang": 1.606, "bond_order": 0.63, "charge": -0.58, "hydrogen_bonds_accepted": 0}]}], "barrier": {"at_25_C_kJ_per_mol": {"ωB97M-V": 42.1, "PBE0-D3(BJ)": 43.1, "r²SCAN-D4": 34.6, "LC-ωPBE-D3(BJ)": 44.4, "ωB97M-V in C-PCM": 49.1}, "range_over_the_methods_kJ_per_mol": 14.5, "that_range_as_percent_of_ωB97M-V's_barrier": 34, "by_ωB97M-V_it_runs": "from the separate reactants to saddle 1", "its_parts_by_ωB97M-V_kJ_per_mol": {"energy_in_a_vacuum": -0.5, "the_continuum": -30.8, "zero_point_energy": 13.2, "thermal_enthalpy": -4.5, "minus_T_times_entropy": 64.6}, "the_same_rise_by_the_structures'_B3LYP-D4_kJ_per_mol": 35.9}, "rates": [{"celsius": 25, "barrier_by_ωB97M-V_kJ_per_mol": 42.1, "log10_of_the_rate_per_second_with_1_mol_per_L_of_etchant_with_its_parts_together": {"ωB97M-V": 5.4, "PBE0-D3(BJ)": 5.2, "r²SCAN-D4": 6.7, "LC-ωPBE-D3(BJ)": 5.0, "ωB97M-V in C-PCM": 4.2}}, {"celsius": 80, "barrier_by_ωB97M-V_kJ_per_mol": 54.2, "log10_of_the_rate_per_second_with_1_mol_per_L_of_etchant_with_its_parts_together": {"ωB97M-V": 4.9, "PBE0-D3(BJ)": 4.7, "r²SCAN-D4": 6.0, "LC-ωPBE-D3(BJ)": 4.5, "ωB97M-V in C-PCM": 3.8}}, {"celsius": 160, "barrier_by_ωB97M-V_kJ_per_mol": 71.8, "log10_of_the_rate_per_second_with_1_mol_per_L_of_etchant_with_its_parts_together": {"ωB97M-V": 4.3, "PBE0-D3(BJ)": 4.2, "r²SCAN-D4": 5.2, "LC-ωPBE-D3(BJ)": 4.0, "ωB97M-V in C-PCM": 3.5}}], "ways_into_side_wells": [{"from": "the reactants' complex", "to": "an adduct", "point": "saddle 3", "what": "Between the two ends of its descents, Si2–O12 forms.", "unstable_mode_per_cm": "146i", "that_mode_mostly_changes": ["Si2–O12"], "free_energy_at_25_C_kJ_per_mol": {"ωB97M-V": 50.8, "PBE0-D3(BJ)": 48.3, "r²SCAN-D4": 45.9, "LC-ωPBE-D3(BJ)": 49.3, "ωB97M-V in C-PCM": 49.5}, "energy_without_thermal_terms_by_ωB97M-V_kJ_per_mol": -21.0, "centre": "Si2", "centre's_charge": 1.89, "centre's_neighbours": [{"atoms": "Si2–N5", "group": "NH₂(Si), which leaves", "length_ang": 1.833, "bond_order": 0.55, "charge": -0.96, "hydrogen_bonds_accepted": 0}, {"atoms": "Si2–O1", "group": "OH", "length_ang": 1.661, "bond_order": 0.69, "charge": -0.92, "hydrogen_bonds_accepted": 0, "angle_from_the_leaving_atom": 99}, {"atoms": "Si2–O3", "group": "OH", "length_ang": 1.618, "bond_order": 0.83, "charge": -0.9, "hydrogen_bonds_accepted": 0, "angle_from_the_leaving_atom": 115}, {"atoms": "Si2–O4", "group": "OH", "length_ang": 1.645, "bond_order": 0.74, "charge": -0.87, "hydrogen_bonds_accepted": 1, "angle_from_the_leaving_atom": 112}, {"atoms": "Si2–O12", "group": "O(P)", "length_ang": 2.358, "bond_order": 0.2, "charge": -1.05, "hydrogen_bonds_accepted": 0, "angle_from_the_leaving_atom": 75}]}, {"from": "an adduct", "to": "an adduct", "point": "saddle 4", "what": "Between the two ends of its descents, Si2–F7 forms and H25 moves from F7 to O10.", "unstable_mode_per_cm": "247i", "that_mode_mostly_changes": ["F7–H25", "O10–H25"], "free_energy_at_25_C_kJ_per_mol": {"ωB97M-V": 59.5, "PBE0-D3(BJ)": 62.2, "r²SCAN-D4": 51.1, "LC-ωPBE-D3(BJ)": 56.6, "ωB97M-V in C-PCM": 66.4}, "energy_without_thermal_terms_by_ωB97M-V_kJ_per_mol": -15.1, "centre": "Si2", "centre's_charge": 1.84, "centre's_neighbours": [{"atoms": "Si2–N5", "group": "NH₂(Si), which leaves", "length_ang": 1.942, "bond_order": 0.46, "charge": -0.93, "hydrogen_bonds_accepted": 0}, {"atoms": "Si2–O1", "group": "OH", "length_ang": 1.697, "bond_order": 0.68, "charge": -0.92, "hydrogen_bonds_accepted": 0, "angle_from_the_leaving_atom": 85}, {"atoms": "Si2–O3", "group": "OH", "length_ang": 1.73, "bond_order": 0.63, "charge": -0.88, "hydrogen_bonds_accepted": 1, "angle_from_the_leaving_atom": 163}, {"atoms": "Si2–O4", "group": "OH", "length_ang": 1.689, "bond_order": 0.64, "charge": -0.89, "hydrogen_bonds_accepted": 1, "angle_from_the_leaving_atom": 96}, {"atoms": "Si2–F7", "group": "F", "length_ang": 2.499, "bond_order": 0.12, "charge": -0.61, "hydrogen_bonds_accepted": 1, "angle_from_the_leaving_atom": 81}, {"atoms": "Si2–O12", "group": "O(P)", "length_ang": 1.746, "bond_order": 0.55, "charge": -0.98, "hydrogen_bonds_accepted": 0, "angle_from_the_leaving_atom": 83}], "other_changing_bonds": [{"atoms": "F7–H25", "length_ang": 1.17, "bond_order": 0.38}, {"atoms": "O10–H25", "length_ang": 1.183, "bond_order": 0.45}]}, {"from": "an adduct", "to": "an adduct", "point": "saddle 5", "what": "Between the two ends of its descents, H26 moves from O15 to O4.", "unstable_mode_per_cm": "336i", "that_mode_mostly_changes": ["O4–H26", "O15–H26"], "free_energy_at_25_C_kJ_per_mol": {"ωB97M-V": 11.7, "PBE0-D3(BJ)": 15.5, "r²SCAN-D4": 4.3, "LC-ωPBE-D3(BJ)": 8.1, "ωB97M-V in C-PCM": 14.6}, "energy_without_thermal_terms_by_ωB97M-V_kJ_per_mol": -69.8, "centre": "Si2", "centre's_charge": 1.84, "centre's_neighbours": [{"atoms": "Si2–N5", "group": "NH₂(Si), which leaves", "length_ang": 1.964, "bond_order": 0.42, "charge": -0.93, "hydrogen_bonds_accepted": 0}, {"atoms": "Si2–O1", "group": "OH", "length_ang": 1.723, "bond_order": 0.62, "charge": -0.95, "hydrogen_bonds_accepted": 0, "angle_from_the_leaving_atom": 88}, {"atoms": "Si2–O3", "group": "OH", "length_ang": 1.767, "bond_order": 0.56, "charge": -0.87, "hydrogen_bonds_accepted": 1, "angle_from_the_leaving_atom": 89}, {"atoms": "Si2–O4", "group": "OH", "length_ang": 1.809, "bond_order": 0.48, "charge": -0.78, "hydrogen_bonds_accepted": 1, "angle_from_the_leaving_atom": 88}, {"atoms": "Si2–F7", "group": "F", "length_ang": 1.72, "bond_order": 0.49, "charge": -0.61, "hydrogen_bonds_accepted": 1, "angle_from_the_leaving_atom": 178}, {"atoms": "Si2–O12", "group": "O(P)", "length_ang": 1.796, "bond_order": 0.48, "charge": -0.98, "hydrogen_bonds_accepted": 0, "angle_from_the_leaving_atom": 86}], "other_changing_bonds": [{"atoms": "O4–H26", "length_ang": 1.274, "bond_order": 0.36}, {"atoms": "O15–H26", "length_ang": 1.151, "bond_order": 0.48}]}], "net_reaction": {"about": "That bond's reaction with the neutral reagent, between separate molecules in the continuum with no explicit water, each at 1 mol/L but for water, which is pure. Against eight measured equilibria, ωB97M-V's net reactions are 28 kJ/mol (109%) too favourable for the four in which HF replaces a borate's OH, and 6 (47%) off on average for the rest. Against the NBS tables (Wagman et al., J. Phys. Chem. Ref. Data 11, Suppl. 2, 1982), ωB97M-V in SMD hydrates a lone HF 14 kJ/mol (43%) too weakly, and a water 4 kJ/mol (16%) too strongly, which by itself makes the side with HF too high.", "smiles": "F + O[Si](O)(O)N[SiH3] >> N[SiH3] + O[Si](O)(O)F", "free_energy_at_25_C_kJ_per_mol": {"ωB97M-V": -71.6, "PBE0-D3(BJ)": -68.0, "r²SCAN-D4": -76.7, "LC-ωPBE-D3(BJ)": -66.6, "CCSD(T)": -71.5, "ωB97M-V in C-PCM": -73.3}, "energy_without_thermal_terms_by_ωB97M-V_kJ_per_mol": -62.4}, "other_saddles_or_held_points": {"about": "These are the structures' own B3LYP-D4 energies, with no thermal terms, above the reactants' complex. None is on the paths above.", "list": [{"between": ["an adduct", "an adduct"], "is_a_saddle": true, "energy_kJ_per_mol": 17.0, "changing_bonds_ang": ["O–H 1.25", "O–H 1.52", "O–H 1.17", "O–H 1.03"]}, {"between": ["intermediate 1", "an adduct"], "is_a_saddle": true, "energy_kJ_per_mol": 27.3, "changing_bonds_ang": ["Si–O 2.48"]}, {"between": ["an adduct", "an adduct"], "is_a_saddle": true, "energy_kJ_per_mol": 45.6, "changing_bonds_ang": ["Si–F 2.47"]}]}, "starts_in_the_search": 9594, "series": ["Si–NHSiH₃, with NH₂ or OH on the centre, in which what changes is the number of OH groups on the centre", "Si–NHSiH₃, with OH or F on the centre, in which what changes is the number of F groups on the centre", "Si(OH)–NHSiH₃, with OH or NHSiH₃ on the centre, in which what changes is the number of NHSiH₃ groups on the centre", "Si(OH)₃ bound to N, in which what changes is the group that leaves", "Si(OH)₃ bound to SiH₃ through a bridge, in which what changes is the bridge", "Si(OH)₃–NHSiH₃ with each etchant"], "structures_ang": {"the separate cluster": ["O 0.000 -0.064 -2.437", "Si -0.489 0.270 -0.905", "O 0.130 1.678 -0.326", "O -2.114 0.338 -1.137", "N 0.019 -0.865 0.258", "Si 0.918 -0.615 1.723", "H 0.947 -0.204 -2.588", "H -0.049 2.507 -0.793", "H -2.675 0.465 -0.358", "H -0.240 -1.836 0.075", "H 2.266 -0.049 1.460", "H 1.068 -1.937 2.377", "H 0.219 0.311 2.650"], "the reactants' complex": ["O -0.051 -0.602 -3.572", "Si 0.186 0.000 -2.083", "O 1.712 0.517 -2.057", "O -0.973 1.043 -1.682", "N 0.082 -1.393 -0.917", "Si 0.751 -3.016 -1.410", "F 0.920 3.405 0.860", "O -0.487 0.676 2.833", "P -1.642 1.296 1.943", "O -2.214 2.459 2.882", "O -2.704 0.300 1.608", "O -1.027 2.022 0.750", "O 1.378 -0.564 1.464", "O -2.523 -1.751 -0.113", "O 2.682 1.471 0.239", "H -0.945 -0.817 -3.877", "H 2.114 0.899 -1.229", "H -1.031 1.416 -0.753", "H 0.551 -1.112 -0.019", "H -0.204 -3.587 -2.376", "H 0.835 -3.814 -0.172", "H 2.078 -2.777 -2.008", "H 0.068 2.819 0.841", "H 0.220 0.163 2.328", "H -2.760 2.150 3.624", "H 2.166 2.271 0.488", "H 1.921 -1.215 1.935", "H 1.996 0.132 1.126", "H -2.627 -0.983 0.510", "H -3.152 -1.584 -0.831", "H 3.619 1.710 0.309", "H -0.937 -1.533 -0.641"], "saddle 1": ["O 0.180 -1.164 -0.103", "Si 0.541 -0.846 1.456", "O -0.352 0.246 2.229", "O 2.071 -1.209 1.887", "N -0.221 -2.356 2.263", "Si -1.800 -2.965 1.553", "F 1.709 1.009 0.621", "O 2.031 -0.918 -2.047", "P 1.748 0.472 -2.770", "O 2.781 0.725 -3.800", "O 1.613 1.543 -1.659", "O 0.327 0.343 -3.470", "O -1.533 0.237 -1.532", "O -0.781 2.782 -1.062", "O -0.729 2.794 1.672", "H -0.527 -0.635 -0.578", "H -0.399 1.216 1.980", "H 2.730 -0.560 1.593", "H 0.467 -3.123 2.245", "H -2.426 -3.789 2.604", "H -1.436 -3.756 0.366", "H -2.601 -1.772 1.230", "H 1.676 1.252 -0.523", "H 1.394 -1.118 -1.308", "H -0.436 0.252 -2.834", "H 0.102 2.512 -1.406", "H -0.348 -2.157 3.266", "H -2.466 -0.010 -1.624", "H -1.069 3.533 -1.604", "H -0.013 3.371 1.978", "H -1.499 1.202 -1.312", "H -0.735 2.889 0.688"], "intermediate 1": ["O -1.417 1.127 -3.441", "Si -0.375 0.992 -2.151", "O 0.534 -0.408 -1.869", "O -0.342 2.167 -0.981", "N -1.839 0.006 -1.250", "Si -2.235 -1.641 -1.878", "F 0.912 1.719 -2.987", "O 1.067 -1.477 0.485", "P 0.415 -0.820 1.762", "O 1.358 0.337 2.241", "O -0.997 -0.402 1.530", "O 0.506 -1.903 2.880", "O -1.844 2.168 1.275", "O 2.846 -2.727 3.612", "O 1.896 2.208 0.569", "H -1.038 1.570 -4.215", "H 1.402 -0.405 -2.303", "H 1.136 2.245 -0.067", "H -2.675 0.600 -1.270", "H -1.877 -1.733 -3.305", "H -3.690 -1.842 -1.698", "H -1.473 -2.608 -1.064", "H 1.437 -2.212 3.154", "H 0.844 -1.058 -0.402", "H 3.397 -1.995 3.935", "H -0.972 2.170 -0.215", "H -1.538 1.272 1.551", "H -1.431 2.784 1.899", "H 3.341 -3.097 2.863", "H -1.600 -0.100 -0.246", "H 1.577 1.072 1.558", "H 2.674 1.990 0.031"], "saddle 2": ["O -1.780 2.625 -2.663", "Si -0.479 1.746 -2.208", "O -0.377 0.176 -2.712", "O 0.280 2.070 -0.804", "N -2.197 0.614 -0.667", "Si -2.819 -0.904 -1.292", "F 0.592 2.451 -3.226", "O 0.240 -1.451 1.256", "P 0.488 -0.131 2.068", "O 2.038 0.161 2.049", "O -0.324 1.025 1.588", "O 0.147 -0.478 3.548", "O 1.268 -1.402 -1.092", "O 1.272 -2.540 4.621", "O 2.753 0.904 -0.366", "H -2.638 2.441 -2.258", "H -0.033 0.040 -3.610", "H 3.571 1.391 -0.542", "H -2.938 1.292 -0.463", "H -3.293 -0.698 -2.680", "H -3.972 -1.396 -0.489", "H -1.751 -1.923 -1.241", "H 0.607 -1.295 3.948", "H 0.625 -1.456 0.301", "H 1.162 -3.333 4.072", "H -0.016 1.708 0.072", "H 0.634 -0.942 -1.687", "H 1.983 -0.744 -0.964", "H 2.234 -2.425 4.699", "H -1.677 0.509 0.213", "H 2.394 0.472 1.156", "H 2.007 1.491 -0.628"], "the products' complex": ["O 0.665 -1.215 2.411", "Si 1.470 -2.345 1.566", "O 2.713 -1.689 0.722", "O 0.522 -3.168 0.560", "N 1.748 -0.089 -1.527", "Si 1.316 -1.186 -2.931", "F 2.066 -3.416 2.605", "O -2.898 0.082 -0.781", "P -1.493 -0.283 -0.173", "O -0.997 -1.550 -0.814", "O -1.838 -0.533 1.373", "O -0.519 0.882 -0.282", "O -3.830 2.454 -0.263", "O -1.319 3.474 -0.174", "O 1.165 1.277 1.840", "H 0.934 -0.247 2.307", "H 3.405 -1.194 1.189", "H -0.103 -2.614 -0.004", "H 2.252 -0.598 -0.774", "H 2.465 -1.074 -3.853", "H 0.086 -0.644 -3.531", "H 1.186 -2.548 -2.396", "H 0.894 0.335 -1.070", "H -3.274 0.998 -0.550", "H -4.268 2.499 0.601", "H -1.047 -0.817 1.891", "H -2.982 2.960 -0.158", "H 2.350 0.694 -1.813", "H -0.966 2.549 -0.191", "H -1.028 3.840 0.674", "H 0.792 1.915 2.467", "H 0.534 1.253 1.078"], "saddle 3": ["O -2.743 1.605 0.573", "Si -1.148 1.165 0.431", "O -0.830 1.518 -1.116", "O -0.505 1.989 1.701", "N -1.309 -0.623 0.798", "Si -2.837 -1.212 1.610", "F 0.710 -0.817 -3.415", "O 3.229 1.539 -0.089", "P 2.173 0.447 -0.521", "O 3.051 -0.859 -0.576", "O 1.650 0.794 -1.921", "O 1.061 0.342 0.488", "O 2.022 3.208 1.528", "O -0.718 -2.117 -1.502", "O 1.664 -3.053 -0.492", "H -3.300 1.591 -0.219", "H 1.128 2.802 1.605", "H 1.869 4.089 1.152", "H -0.479 -0.897 1.343", "H -2.562 -2.622 1.954", "H -3.926 -1.098 0.626", "H -3.041 -0.390 2.815", "H 2.820 2.240 0.519", "H 0.057 1.318 -1.504", "H -0.326 -1.655 -2.277", "H 1.547 -3.337 0.428", "H 1.151 -0.132 -2.774", "H 0.758 -2.813 -0.809", "H -1.386 -2.722 -1.859", "H -1.129 2.579 2.154", "H 2.514 -1.725 -0.548", "H -1.165 -1.152 -0.104"], "saddle 4": ["O 1.145 -2.318 1.630", "Si 0.944 -0.903 0.715", "O 2.525 -0.959 0.015", "O 1.126 0.355 1.827", "N -0.952 -1.175 1.037", "Si -1.983 -2.288 0.051", "F 0.481 -2.521 -1.132", "O 2.354 0.735 -1.991", "P 0.792 0.423 -2.030", "O 0.561 -0.887 -2.812", "O 0.073 1.617 -2.581", "O 0.374 0.151 -0.556", "O 1.025 2.936 1.071", "O -0.859 3.002 -0.634", "O -2.548 1.340 0.482", "H 2.056 -2.635 1.696", "H 2.855 -1.840 -0.210", "H 1.108 1.987 1.362", "H -1.397 -0.243 0.976", "H -1.509 -3.674 0.187", "H -2.066 -1.784 -1.329", "H -3.325 -2.179 0.677", "H 1.879 3.160 0.668", "H 2.747 0.128 -1.298", "H 0.512 -1.779 -2.036", "H -3.269 1.077 -0.113", "H -0.511 2.499 -1.461", "H -0.073 3.011 0.047", "H -1.563 2.402 -0.219", "H 1.527 0.114 2.674", "H -2.990 1.702 1.267", "H -1.040 -1.453 2.022"], "saddle 5": ["O -0.977 0.448 2.943", "Si -0.231 0.472 1.389", "O 1.066 1.580 1.848", "O -1.405 -0.738 0.732", "N 0.891 -1.030 1.977", "Si 0.525 -2.679 1.340", "F -1.209 1.766 0.817", "O 1.871 2.399 -0.388", "P 1.434 1.106 -1.167", "O 0.804 1.399 -2.486", "O 2.749 0.257 -1.473", "O 0.571 0.278 -0.206", "O -0.301 -1.023 -3.356", "O -1.902 2.005 -1.836", "O -2.192 -0.607 -1.558", "H -1.680 1.105 3.038", "H 0.839 2.139 2.603", "H -2.156 -0.887 1.325", "H 1.861 -0.782 1.754", "H 1.655 -3.535 1.779", "H -0.719 -3.162 1.964", "H 0.481 -2.648 -0.130", "H 0.159 -0.171 -3.171", "H 1.630 2.264 0.610", "H 3.255 -0.006 -0.684", "H -1.804 -0.695 -0.478", "H 0.361 -1.709 -3.180", "H -1.729 2.107 -0.877", "H -2.227 0.387 -1.724", "H -1.000 1.922 -2.215", "H -1.480 -0.919 -2.196", "H 0.860 -1.043 3.004"]}, "run_times": ["search by a learned potential (OrbMol-v2) plus a model of solvation (32 atoms): 817 s on 32 vCPUs (AMD EPYC).", "convergence of saddles, with the descents to their ends, by B3LYP-D4 in C-PCM water, in PySCF, 8 runs (32 atoms): 798 to 1,083 s each on 16 vCPUs (AMD EPYC).", "relaxation of the lowest candidates by B3LYP-D4 in C-PCM water, in PySCF, 4 runs (32 atoms): 590 to 1,111 s each on 16 vCPUs (AMD EPYC, Intel Xeon).", "vibrations by B3LYP-D4 in C-PCM water, in PySCF, 9 runs (32 atoms): 896 to 1,681 s each on 32 vCPUs (AMD EPYC, Intel Xeon).", "def2-TZVPD single points in PySCF, in four functionals in SMD water, and in ωB97M-V also in C-PCM and a vacuum, 11 runs (32 atoms): 921 to 1,178 s each on 8 vCPUs (AMD EPYC, Intel Xeon).", "search by a learned potential (OrbMol-v2) plus a model of solvation, 3 runs (13 to 19 atoms): 157 to 689 s each on 16 vCPUs (AMD EPYC, Intel Xeon).", "relaxation of the lowest candidates by B3LYP-D4 in C-PCM water, in PySCF, 4 runs (2 to 13 atoms): 12 to 172 s each on 4 vCPUs (AMD EPYC).", "vibrations by B3LYP-D4 in C-PCM water, in PySCF, 4 runs (2 to 13 atoms): 7 to 272 s each on 4 vCPUs (AMD EPYC).", "relaxation of the lowest candidates by B3LYP-D4 in C-PCM water, in PySCF, 2 runs (19 atoms): 194 to 320 s each on 8 vCPUs (AMD EPYC, Intel Xeon).", "vibrations by B3LYP-D4 in C-PCM water, in PySCF, 2 runs (19 atoms): 299 to 307 s each on 16 vCPUs (AMD EPYC, Intel Xeon).", "def2-TZVPD single points in PySCF, in four functionals in SMD water, and in ωB97M-V also in C-PCM and a vacuum, 6 runs (2 to 19 atoms): 11 to 429 s each on 4 vCPUs (AMD EPYC).", "search by a learned potential (OrbMol-v2) plus a model of solvation, 3 runs (2 to 8 atoms): 11 to 142 s each on 4 vCPUs (AMD EPYC)."]}